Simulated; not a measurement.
{"formula": "CaLa3In2", "space_group": "Pmma", "property": "orbital make-up of the electronic states", "method": {"name": "r²SCAN, with Löwdin's projections of the states", "program": "our DFT code", "known_error": "In our tests on 61 crystals, our DFT code and VASP agreed within 0.05 eV on a centre and 1 point on a share nine times in ten, but another choice of orbitals often changes a share by 10 to 60% of itself, and typically moves a centre by 0.1 eV, or by 0.3 for an early metal's d and 0.7 for a metal's p."}, "notes": ["Our DFT code projects the states on free atoms' orbitals, made orthogonal by Löwdin's method, and our own script averages over energy, so counts and shares are approximate.", "A shell's centre is the mean energy of the middle 80% of its filled states, over all its element's atoms, and its marks are the means around their 10% and 90% points. Its count includes its share of the bonds, so a formally empty shell has one too.", "Energies are from the Fermi level, and states are counted down to −12 eV, or −17 for La 5d, In 5s and In 5p. A shell may have gaps between its marks, so its centre is a mean and needn't be a level. Weight in a distant band can pull a mark far out, and the centre too.", "Densities of states are of both spins, and are converged to about 5%, except beside narrow peaks and in dips. Those at the Fermi level are averaged over about 0.1 eV, so beside a steep edge they take in its tail.", "The rest of the states lies in shells that aren't named, such as most elements' outer s, or in no orbital, as between the atoms. Most metals' empty p shells aren't projected on, so their neighbours' counts and shares take in part of that weight.", "The empty d shell of Ca is projected on for the shares, and not for the counts.", "The d shells of Ca and La are wide enough to take in part of the neighbours' states, so their weight in the filled states and at the Fermi level can be too high.", "The f shell of La is empty in the free atom, so its count is mixed in from other states, and its weight in the filled states and at the Fermi level depends much on the projection.", "These states are calculated without spin–orbit coupling, which would split In 5p.", "The remaining notes are on the crystal's structure and ground state.", "r²SCAN can give a metal moments that are too large, or that the real one lacks, and can choose the wrong order."], "values": {"filled_shells": {"La 5d": {"electrons_per_atom": 2.2, "centre_eV": -1.24, "lower_mark_eV": -4.1, "upper_mark_eV": -0.3}, "La 4f": {"electrons_per_atom": 0.1, "centre_eV": -0.74, "lower_mark_eV": -2.4, "upper_mark_eV": -0.2}, "In 5s": {"electrons_per_atom": 1.2, "centre_eV": -5.11, "lower_mark_eV": -5.6, "upper_mark_eV": -4.2}, "In 5p": {"electrons_per_atom": 2.4, "centre_eV": -1.12, "lower_mark_eV": -2.2, "upper_mark_eV": -0.4}}, "states_at_the_fermi_level_per_eV_per_atom": 0.36, "mean_states_per_eV_per_atom_in_ranges_from_the_fermi_level": {"−1.5 to 0 eV": 1.02, "−0.3 to 0 eV": 0.58, "0 to 0.3 eV": 0.44, "0 to 1.5 eV": 1.05}, "shares_at_the_fermi_level_percent": {"La 5d": 59, "In 5p": 24, "La 4f": 6, "Ca 3d": 5, "In 5s": 1, "the rest": 5}, "states_at_the_fermi_level_per_eV_per_atom_of_its_element": {"Ca 3d": 0.11, "La 5d": 0.42, "La 4f": 0.046, "In 5s": 0.007, "In 5p": 0.25}}, "structure": {"cell": {"a": 7.071, "b": 5.664, "c": 19.617}, "sites": [["Ca", "2a", 0, 0, 0], ["Ca", "2c", 0, 0, 0.5], ["La", "2e", 0.25, 0, 0.3317], ["La", "2e", 0.25, 0, 0.8355], ["La", "2f", 0.25, 0.5, 0.0853], ["La", "2f", 0.25, 0.5, 0.5798], ["La", "4j", 0.0258, 0.5, 0.7494], ["In", "2e", 0.25, 0, 0.1656], ["In", "2e", 0.25, 0, 0.6651], ["In", "2f", 0.25, 0.5, 0.4156], ["In", "2f", 0.25, 0.5, 0.9192]], "relaxed_in": "r²SCAN", "starting_structure": "a calculated one from the Alexandria database"}, "ground_state": {"method": "r²SCAN", "program": "our DFT code", "energy_above_hull_meV_per_atom": 3, "magnetic_order": "ferromagnetic"}, "notes_on_the_results": {"notes": ["Within 1.5 eV of the Fermi level the density of states, per eV and atom and averaged over about 0.1 eV, is highest (2.16) at the upper end of that range. Within 1.5 eV of the Fermi level it is lowest (0.35) at +0.05 eV.", "The remaining notes are on the crystal's structure and ground state.", "The crystal's relaxation began in space group Pmma with 12 atoms in the primitive cell, and didn't keep that symmetry."]}, "run_times": {"this_property": ["Our DFT code, r²SCAN single point with density of states, 2 runs (48 atoms, 80 k-points, 360-point k-mesh for the density of states, spin-polarised): 56 to 62 min each on 16 vCPUs (AMD EPYC).", "Of these, the runs added for the analysis of the shells (methods run: r²SCAN) used 17 vCPU-hours.", "Of these, the runs added for the analysis of the Fermi level (methods run: r²SCAN) used 15 vCPU-hours.", "A calculation may also rest on runs that weren't added for it."]}}